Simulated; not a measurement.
{"formula": "CsSe2IO8", "space_group": "C2/m", "property": "band gap", "method": {"name": "HSE06, without phonons or spin–orbit coupling, but for the values that name the coupling", "program": "dft", "known_error": "In our tests on 150 semiconductors to which it gave 1 to 4 eV, HSE06 missed the measured gap by 0.3 eV on average, and was up to about 1 eV too narrow in ionic ones."}, "notes": ["HSE06's band edges were sought on its k-mesh, at points where the ground state's bands lie at or near their edges, and where its own levels pointed to a narrower gap. So a place that symmetry doesn't fix is usually taken from those bands, and is only rough.", "The change that spin–orbit coupling makes to the gap is from HSE06 made self-consistent with it.", "Coordinates of k are in the reciprocal axes of the conventional cell."], "values": {"band_gap_eV": 3.55, "gap_type": "indirect", "valence_top_at": "near k = (1, 0.33, −0.5)", "conduction_bottom_at": "zone-boundary point k = (0, 0, 0.5)", "least_direct_gap_eV": 3.71, "least_direct_gap_at": "near k = (0.83, 0, −0.17)", "band_gap_with_spin_orbit_eV": 3.57, "least_direct_gap_with_spin_orbit_eV": 3.74}, "structure": {"cell": {"a": 11.416, "b": 5.487, "c": 7.782, "beta": 116.48}, "sites": [["Cs", "2a", 0, 0, 0], ["Se", "4i", 0.2027, 0, 0.6585], ["I", "2d", 0, 0.5, 0.5], ["O", "4i", 0.1769, 0, 0.4373], ["O", "4i", 0.3504, 0, 0.8259], ["O", "8j", 0.1214, 0.2362, 0.7033]], "relaxed_in": "r²SCAN", "starting_structure": "a calculated one from the Alexandria database"}, "ground_state": {"method": "r²SCAN", "program": "dft", "energy_above_hull_meV_per_atom": 23, "band_gap_eV": 2.6, "band_gap_with_spin_orbit_eV": 2.61, "magnetic_order": "none"}, "run_times": {"this_property": ["HSE06 single point with band energies, 2 runs (12 atoms): 12 s (18 k-points, bands at 3 k-points) and 33 s (48 k-points, bands at 5 k-points) on 16 vCPUs (Intel Xeon).", "HSE06+SOC single point with band energies (12 atoms, 18 k-points, bands at 3 k-points): 1.7 min on 16 vCPUs (Intel Xeon).", "Together these used 40 vCPU-minutes."]}}